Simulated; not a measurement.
{"formula": "In8Ga2Sn", "space_group": "C2/m", "property": "electric field gradients and quadrupole couplings", "method": {"name": "r²SCAN", "program": "dft", "known_error": "In our tests on 74 crystals, 83 quadrupole couplings of various elements lay typically 10% from the measured ones, and within 25% four times in five, though small ones can be far off."}, "notes": ["The gradients are for atoms at rest. Vzz is the tensor's principal value of largest size. A coupling is the size of eQVzz/h, for the isotope's tabulated quadrupole moment Q (Stone, IAEA, INDC(NDS)-0833, 2021). A site's number counts its element's sites in the structure's order.", "Spin–orbit coupling is left out, which can move the gradients at and beside In and Sn. In our tests it moved some heavy elements' by next to nothing, and Bi's in Bi₂Se₃ by over half.", "The remaining notes are on the crystal's structure and ground state.", "r²SCAN puts grey tin, the reference for Sn, about 0.1 eV per atom too far below white tin, the metal (against the real difference in Mehl et al., arXiv:2010.07168). So a metal's formation energy can be about 0.1 eV too high for each Sn atom, as our fit to measured intermetallics also finds, with a wide scatter. That changes its energy above the hull only where elemental Sn is a competing phase."], "caution": "Some of these results are doubtful; see the notes after them.", "values": {"sites": {"In1": {"Vzz_1e21_V_per_m2": 6.96, "asymmetry": 0.76, "isotope": "115In", "quadrupole_coupling_size_MHz": 130, "highest_NQR_line_MHz": 20.6}, "In2": {"Vzz_1e21_V_per_m2": 3.88, "asymmetry": 0.24, "isotope": "115In", "quadrupole_coupling_size_MHz": 72.5, "highest_NQR_line_MHz": 12.0}, "In3": {"Vzz_1e21_V_per_m2": 4.11, "asymmetry": 0.67, "isotope": "115In", "quadrupole_coupling_size_MHz": 76.7, "highest_NQR_line_MHz": 12.3}, "Ga": {"Vzz_1e21_V_per_m2": 2.72, "asymmetry": 0.32, "Vzz_axis": "along b (towards a neighbouring Ga)", "isotope": "69Ga", "quadrupole_coupling_size_MHz": 11.2, "highest_NQR_line_MHz": 5.72}, "Sn": {"Vzz_1e21_V_per_m2": -6.26, "asymmetry": 0.28}}}, "structure": {"cell": {"a": 16.238, "b": 6.311, "c": 5.678, "beta": 106.45}, "sites": [["In", "4i", 0.2012, 0, 0.0214], ["In", "4i", 0.4029, 0, 1.0005], ["In", "8j", 0.0953, 0.2492, 0.5124], ["Ga", "4i", 0.2546, 0, 0.5503], ["Sn", "2a", 0, 0, 0]], "relaxed_in": "r²SCAN", "starting_structure": "a calculated one from the Alexandria database"}, "ground_state": {"method": "r²SCAN", "program": "dft", "energy_above_hull_meV_per_atom": 69, "magnetic_order": "none"}, "notes_on_the_results": {"notes": ["At Ga, a coarser mesh of k-points changes the gradient by 6%.", "By Löwdin's projections, Ga's p orbital along the axis of Vzz holds 0.59 electrons, and the two across it 0.67 each on average. These counts move charge from anions to cations, so they compare only between sites with like neighbours, and to about 0.03 electron. In our tests an imbalance of under 0.2 electron followed the gradient poorly.", "At In1, In2, In3 and Sn, a coarser mesh of k-points may change the gradient by up to a quarter, or by 0.04 × 10²¹ V/m² where it is small."]}, "run_times": {"this_property": ["r²SCAN single point with electric field gradients, 2 runs (11 atoms): 20 s (336 k-points) and 24 s (672 k-points) on 16 vCPUs (AMD EPYC).", "r²SCAN single point (11 atoms, 336 k-points): 18 s on 16 vCPUs (AMD EPYC).", "Together these used 17 vCPU-minutes."]}}